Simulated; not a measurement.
{"formula": "MnFeGe", "space_group": "P-3m1", "property": "core-level shift in X-ray photoemission", "of": {"line": "Fe 2p", "reference": "LaFePO, in space group 129"}, "method": {"name": "r²SCAN without spin–orbit coupling, with a core electron lifted to the Fermi level on one atom in a supercell of 48 atoms, and the valence electrons relaxed (ΔSCF). Our own script subtracts the reference crystal's result", "program": "VASP 6.6.1", "known_error": "Our only tests on magnets were ten lines of Fe, Co, Ni, NiO, Co₃Sn₂S₂, CuBi₂O₄ and VN (to which r²SCAN gives moments), of which divalent Cu's lay 1.5 eV below the measured one, and the others from 0.7 below to 0.4 above, while in ionic oxides without moments most lines were about 1 eV too high."}, "notes": ["A positive shift is a higher binding energy than the reference's. The initial-state part is from the level's depth in the ground state, and the screening part is positive where the hole is screened less well than in the reference. Satellites, vibrations and surfaces are left out.", "The level's depth is from the crystal's own cell, and the screening part from two runs of the supercell with the same settings, with the hole and without. There the hole's atom is a species of its own, and the others may have softer PAW files.", "The reference was calculated at its structure as relaxed in r²SCAN.", "The remaining notes are on the crystal's structure and ground state.", "r²SCAN puts the magnetic metals Cr, Fe and Co too low in energy beside many of their compounds, so one that has been made can seem unstable, most of all where that element is among its competing phases.", "r²SCAN can give a metal moments that are too large, or that the real one lacks, and can choose the wrong order.", "r²SCAN's large moments on Mn made several metals' volumes over 5% too large in our tests."], "caution": "The crystal's structure or ground state is in some doubt; see the notes after the results.", "values": {"binding_energy_from_the_fermi_level_eV": 706.99, "binding_energy_shift_eV": 0.19, "initial_state_part_eV": 0.09, "screening_part_eV": 0.1, "counted_from": "the Fermi level", "reference_counted_from": "the Fermi level"}, "structure": {"cell": {"a": 4.133, "c": 5.323}, "sites": [["Mn", "1a", 0, 0, 0], ["Mn", "1b", 0, 0, 0.5], ["Fe", "2d", "1/3", "2/3", 0.2015], ["Ge", "2d", "1/3", "2/3", 0.7387]], "relaxed_in": "r²SCAN", "starting_structure": "a calculated one from the Open Quantum Materials Database"}, "ground_state": {"method": "r²SCAN", "program": "our DFT code", "energy_above_hull_meV_per_atom": 97, "magnetic_order": "ferrimagnetic"}, "notes_on_the_results": {"notes": ["The spins were started in the crystal's ferrimagnetic order. The reference, LaFePO, is calculated with no moments allowed, so any shift includes what the moments themselves do. The calculated moment on Fe, if it is real, would split the line into a multiplet. That is left out, since the level is averaged over both spins, so a spectrum's tallest peak may lie elsewhere. The hole changes its atom's valence moment from 2.0 to 1.3 μB. A real line then has satellites, and this is the energy of its best screened part.", "The remaining notes are on the crystal's structure and ground state.", "The crystal's relaxation began in space group P6_3/mmc with 6 atoms in the primitive cell, and didn't keep that symmetry.", "The crystal lies 97 meV per atom above another structure of this formula, one built by analogy with a form of MnNiGe, in space group Pnma.", "Against the structure on which the magnetic orders were first compared, the lowest one's relaxation strains the crystal by up to 1.3% and shifts atoms by up to 0.26 Å."]}, "run_times": {"this_property": ["VASP, r²SCAN ground state with its core levels, 2 runs: 4.0 min (6 atoms, 1,152 k-points, spin-polarised) and 13 min (8 atoms, 648 k-points) on 16 vCPUs (AMD EPYC).", "VASP, r²SCAN ΔSCF core-level binding energy from a ground state and a core-hole run, 2 runs: 35 min (48 atoms, 36 k-points, spin-polarised) and 51 min (64 atoms, 3×3×3 k-mesh) on 16 vCPUs (Intel Xeon).", "Together these used 27 vCPU-hours.", "Its runs, timed or not, include those on its reference."]}}